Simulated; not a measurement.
{"formula": "TlCeCu2F8", "space_group": "I422", "property": "Bader charges", "method": {"name": "r²SCAN+U (U = 1 eV on Ce), with Bader's analysis of the density", "program": "our DFT code", "known_error": "In our tests on over 100 crystals, our DFT code's and VASP's mean charges of an element differed by 0.01 e in the median, and by about 0.3 e at most, in perchlorates, where our DFT code's match a calculation with all the electrons."}, "notes": ["A Bader charge is not an oxidation state: in a salt it's usually smaller, and in an alloy it also counts how the atoms share the space.", "Our own script averages the atoms' charges, and gives any maximum of the density on a bond between two like atoms of a non-metal or metalloid to those atoms.", "The values leave out spin–orbit coupling.", "The remaining notes are on the crystal's structure and ground state.", "r²SCAN+U can choose the wrong magnetic order, or give one to a crystal that really has none."], "caution": "The crystal's structure or ground state is in some doubt; see the notes after the results.", "structure": {"cell": {"a": 5.909, "c": 10.501}, "sites": [["Tl", "2a", 0, 0, 0], ["Ce", "2b", 0, 0, 0.5], ["Cu", "4d", 0, 0.5, 0.25], ["F", "16k", 0.1325, 0.3081, 0.6257]], "relaxed_in": "r²SCAN+U (U = 1 eV on Ce)", "starting_structure": "a calculated one, made by putting other elements into a structure from the Materials Project or the Crystallography Open Database and relaxing it with the learned potential PET-OMat"}, "values": {"mean_charges_e": {"Tl": 0.91, "Ce": 2.46, "Cu": 1.35, "F": -0.76}, "mean_basin_volumes_Å3": {"Tl": 27.5, "Ce": 16.5, "Cu": 11.8, "F": 14.4}}, "ground_state": {"method": "r²SCAN+U", "program": "our DFT code", "energy_above_hull_meV_per_atom": 39, "magnetic_order": "ferrimagnetic", "kind_of_order_is_decided_in_this_method": false}, "notes_on_the_results": {"notes": ["The remaining notes are on the crystal's structure and ground state.", "The magnetic order is undecided, since the lowest states are too close to rank with confidence.", "The gap depends on the order: in r²SCAN+U and on the same k-points, another state, with opposed spins and no net moment, has a gap that is 0.08 eV wider.", "An order of the f orbitals shifts atoms by up to 0.03 Å, which is averaged out in the structure that is given.", "The crystal has moments on Cu, which has no U, and in our tests on such compounds so narrow a gap in r²SCAN+U was typically a seventh of HSE06's."]}, "run_times": {"this_property": ["Our DFT code, r²SCAN+U single point with Bader charges (12 atoms, 480 k-points, spin-polarised): 2.1 min on 16 vCPUs (Intel Xeon)."]}}